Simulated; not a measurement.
{"formula": "KAgZnSe2", "space_group": "Cmme", "property": "spin–orbit splittings at the band edges", "method": {"name": "r²SCAN with spin–orbit coupling", "program": "dft", "known_error": "In our tests on 11 semiconductors with no atom heavier than tellurium, r²SCAN's split-off energies were typically 5% under the measured ones (in Carrier and Wei, arXiv:cond-mat/0403409), while its gaps are usually too narrow, and its spin splittings have had only one test against measurement (Sakano et al., arXiv:1205.3005)."}, "notes": ["The bands, and so the gap, were made self-consistent with spin–orbit coupling, with no atom moved.", "The crystal has an inversion, which with time reversal keeps every level twofold, so no band's spins are split.", "The remaining notes are on the crystal's structure and ground state.", "r²SCAN+rVV10 puts Cu's and Ag's filled d levels too high, so such a compound's gap is typically 0.6 to 1.1 eV too narrow, and can close."], "values": {"r²SCAN_gap_without_the_coupling_eV": 1.8, "r²SCAN_gap_with_the_coupling_eV": 1.8, "valence_top_at": "Γ", "conduction_bottom_at": "Γ", "valence_spin_splitting_meV": 0, "valence_spin_splitting_coefficient_α_eV_Å": 0, "conduction_spin_splitting_meV": 0, "conduction_spin_splitting_coefficient_α_eV_Å": 0}, "structure": {"cell": {"a": 5.838, "b": 13.692, "c": 6.526}, "sites": [["K", "4g", 0, 0.25, 0.2593], ["Ag", "4c", 0, 0, 0], ["Zn", "4b", 0.25, 0, 0.5], ["Se", "8m", 0, 0.1122, 0.7017]], "relaxed_in": "r²SCAN+rVV10", "starting_structure": "a calculated one from the Alexandria database"}, "ground_state": {"method": "r²SCAN+rVV10", "program": "dft", "energy_above_hull_meV_per_atom": 43, "magnetic_order": "none"}, "notes_on_the_results": {"notes": ["Without the coupling, neither edge is a threefold level that lies clear of the other bands, so no split-off energy is given."]}, "run_times": {"this_property": ["r²SCAN single point, 2 runs (10 atoms): 9 s (36 k-points) and 18 s (160 k-points) on 4 vCPUs (Intel Xeon).", "r²SCAN single point with band energies, 2 runs (10 atoms, 36 k-points): 9 s (bands at 4 k-points) and 20 s (bands at 63 k-points) on 4 vCPUs (Intel Xeon).", "r²SCAN+SOC single point with band energies (10 atoms, 36 k-points, with a search for the band edges over many further k-points): 13 s on 16 vCPUs (Intel Xeon).", "Together these used 7.2 vCPU-minutes."]}}